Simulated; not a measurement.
{"formula": "CdSe", "space_group": "P6_3mc", "property": "point defect", "of": {"defect": "Se on Cd's site", "site": ["Cd", "2a", 0, 0, 0]}, "method": {"name": "r²SCAN+rVV10 supercell at one k-point, searched from several starting structures in PBEsol, corrected for its size, and set against HSE06's band edges", "program": "VASP 6.6.1, with our DFT code for the band edges and the permittivity, and pydefect 0.10.1 for the correction", "known_error": "This sort of defect wasn't checked systematically, but donors' levels deeper than 0.1 eV were 0.4 eV from measured ones on average, and anion vacancies' 0.6 eV; formation energies were 0.5 eV off for Schottky and Frenkel pairs, nearly all in halides, and a like calculation of neutral oxygen vacancies was 0.8 eV off."}, "notes": ["Charges from +4 to −2 were calculated, in a supercell of 56 atoms whose images lie 11.4 Å apart. There, at one mean-value k-point, away from Γ, VASP relaxed 23 defect structures with PBEsol, and then, with r²SCAN+rVV10, the best at each charge that the defect held. A relaxation stops, often at its first step in the second functional, once it is predicted to gain under 4 meV more in the first or 8 meV in the second, and that gain is counted. One that runs out of steps may have up to 50 meV left. The size correction (after Kumagai and Oba) uses a static permittivity of 9.7 to 9.9 by axis. Of two sites it is on the one that is lowest at a charge of +4, by 0.02 eV in PBEsol. Its other charges were started only there, and on another site its levels may differ.", "The remaining notes are on the crystal's structure and ground state.", "A crystal with this formula and space group has been made, but this one began from another, predicted structure, and needn't have the same arrangement of atoms."], "caution": "Some of these results are doubtful; see the notes after them.", "values": {"host_band_gap_eV": 1.55, "stable_charges": [2, 1, 0, -2], "further_charges_may_be_stable": true, "transition_levels": [{"charges": "+2/+1", "above_valence_band_eV": 0.16, "below_conduction_band_eV": 1.4}, {"charges": "+1/0", "above_valence_band_eV": 0.5, "below_conduction_band_eV": 1.06}, {"charges": "0/-2", "above_valence_band_eV": 1.53, "below_conduction_band_eV": 0.02}], "formation_energy_with_fermi_level_at_valence_band_top_eV": {"+2": 0.85, "+1": 1.01, "0": 1.5, "-1": 3.07, "-2": 4.57}, "formation_energy_with_fermi_level_in_mid_gap_eV": 1.5, "growth_for_these_energies": {"favours_the_defect": "most", "chemical_potentials_from_elements_at_0_K_eV": {"Se": 0.0, "Cd": -1.45}, "in_equilibrium_with": ["elemental Se"]}, "opposite_growth": {"chemical_potentials_from_elements_at_0_K_eV": {"Se": -1.45, "Cd": 0.0}, "in_equilibrium_with": ["elemental Cd"], "adds_to_formation_energy_eV": 2.91}, "unpaired_electrons": {"+2": 0, "+1": 1, "0": 0, "-2": 0}, "capture_of_a_carrier": {"charge_before": 1, "captures": "electron", "zero_phonon_line_eV": 1.06, "relaxation_energy_eV": 0.54, "mean_phonon_energy_meV": 19, "huang_rhys_factor": 29.3, "classical_barrier_to_nonradiative_capture_eV": 0.12, "emission_peak_if_radiative_eV": 0.51, "emission_width_at_300_K_eV": 0.4}}, "structure": {"cell": {"a": 4.316, "c": 14.081}, "sites": [["Cd", "2a", 0, 0, 0], ["Cd", "2b", "1/3", "2/3", 0.2501], ["Se", "2a", 0, 0, 0.1877], ["Se", "2b", "1/3", "2/3", 0.4379]], "relaxed_in": "r²SCAN+rVV10", "starting_structure": "a calculated one from the Open Quantum Materials Database"}, "ground_state": {"method": "r²SCAN+rVV10", "program": "our DFT code", "energy_above_hull_meV_per_atom": 0, "magnetic_order": "none"}, "notes_on_the_results": {"notes": ["Aligned by the mean electrostatic potential, HSE06's valence-band top lies 0.27 eV below r²SCAN+rVV10's, and its conduction-band bottom 0.24 eV above r²SCAN+rVV10's, whose gap is 1.04 eV with the supercell's settings. Unless it is said below, a deep level stays put while those edges move, so its depth changes by that edge's shift.", "The level (0/−2) takes more than one electron at once, but there the charge −1 lies 0.03 eV higher, so near that a negative U isn't shown.", "At a charge of +2, it has 4 Se at 2.55 to 2.63 Å, where Cd had 4 Se at 2.64 Å. At a charge of +1, with one unpaired electron and 74% of the atoms' spin on two Se, it has 4 Se at 2.54 to 3.09 Å, where Cd had 4 Se at 2.64 Å, and lies 0.5 Å off the site. At a charge of 0, it has 3 Se at 2.58 Å, where Cd had 4 Se at 2.64 Å (of which 1 Se is now 3.46 Å away), and lies 1.0 Å off the site. At a charge of −2, it has 2 Se at 2.55 to 2.88 Å and 2 Cd at 2.75 Å, where Cd had 4 Se at 2.64 Å (of which 2 Se are now 3.61 to 3.67 Å away), and lies 1.9 Å off the site, and one Se atom has moved 1.3 Å away from the defect's site.", "At a charge of +1 the defect can capture an electron from the conduction-band bottom, which frees 1.06 eV. The atoms then move, by 5.2 amu^½ Å in mass-weighted distance, and give 0.54 eV to phonons, so the emission peaks at 0.51 eV. Of that relaxation, 0.09 eV is the correction for the cell's size, mostly for the ions' polarisation beyond it. The motion and its forces are only those within the cell. By the forces that set off that motion, the phonons' mean energy is 19 meV, and so the Huang–Rhys factor is 29. That makes the band 0.24 eV wide at half its height in the cold, and 0.40 eV at 300 K. The two states' parabolas cross 0.12 eV up, which is the classical barrier to capture without light. Any error in HSE06's gap passes into these energies. Stiff modes rule the phonons' mean energy, so the Huang–Rhys factor is a lower bound. In our tests in GaN, this method's emission peaks were 0.15 to 0.9 eV too low.", "That near the valence-band top, and at so high a charge, (+2/+1) may not lie in the gap at all, given the error of the correction for the cell's size. That near the conduction-band bottom, and at so high a charge, (0/−2) may not lie in the gap at all, given the error of the correction for the cell's size.", "The level (+2/+1) lies inside r²SCAN's own valence band, and would leave the gap if it moved with that edge to HSE06's. The level (0/−2) lies inside r²SCAN's own conduction band, and would leave the gap if it moved with that edge to HSE06's. Places off the site weren't searched at a charge of +4, and so small an ion may lie lower at one. Only the nearest neighbours are listed, so longer bonds may be left out.", "The remaining notes are on the crystal's structure and ground state.", "At its size, the gap in r²SCAN+rVV10 is typically 20 to 40% too narrow, by our tests, and can be under half the real one."]}, "run_times": {"this_property": ["Our DFT code, r²SCAN single point, 2 runs (8 atoms): 8 s (54 k-points) and 14 s (243 k-points) on 4 vCPUs (AMD EPYC).", "Our DFT code, r²SCAN single point with band energies, 3 runs (8 atoms): from 9 s (54 k-points, bands at 3 k-points) to 13 s (54 k-points, bands at 46 k-points) on 4 vCPUs (AMD EPYC), summing to 34 s.", "Our DFT code, HSE06 single point (8 atoms, 98 k-points): 45 s on 16 vCPUs (AMD EPYC).", "Our DFT code, r²SCAN DFPT Γ-point phonons, permittivity and Born charges with their ground state (8 atoms, 147 k-points, 400-point k-mesh for the density and further k-points of its own for the field's response): 86 s on 16 vCPUs (AMD EPYC).", "pydefect, finite-size charge corrections, 23 runs: 2 to 3 s each on 4 vCPUs, summing to 52 s.", "Its runs, timed or not, include those on the perfect crystal, and any on an element, but not those behind its hull of competing phases."]}}